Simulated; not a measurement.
{"formula": "BaNiO2", "space_group": "Cmcm", "property": "point defect", "of": {"defect": "interstitial H"}, "method": {"name": "r²SCAN supercell at one k-point, searched from several starting structures in PBEsol, corrected for its size, and set against HSE06's band edges", "program": "VASP 6.6.1, with our DFT code for the band edges and the permittivity, our DFT code for the search for higher spins, and pydefect 0.10.1 for the correction", "known_error": "Hydrogen's levels were 0.07 eV from measured ones on average in eight semiconductors; formation energies were 0.5 eV off for Schottky and Frenkel pairs, nearly all in halides, and a like calculation of neutral oxygen vacancies was 0.8 eV off."}, "notes": ["Charges from +1 to −3 were calculated, in a supercell of 48 atoms whose images lie 9.5 Å apart. There, at one mean-value k-point, away from Γ, VASP relaxed 17 defect structures with PBEsol, and then, with r²SCAN, the best at each charge that the defect held. A relaxation stops, often at its first step in the second functional, once it is predicted to gain under 4 meV more in the first or 8 meV in the second, and that gain is counted. One that runs out of steps may have up to 50 meV left. The size correction (after Kumagai and Oba) uses a static permittivity of 11 to 74 by axis.", "A charge more negative than −1 would be unusual for this defect, and isn't counted. Its last electrons may be trapped on the host's atoms beside it. Whether a charge more negative than −1 is stable isn't known, since that turns on an energy that this method can't give.", "H₂ is taken as no richer than at 1000 K and 1 bar, and all else is at 0 K. Steam and hydrogen's other gaseous compounds are counted only as solids at 0 K, so in a crystal that hydrogen reduces easily the true formation energy is higher."], "values": {"host_band_gap_eV": 2.68, "stable_charges": null, "transition_levels": [{"charges": "+1/0", "above_valence_band_eV": null, "below_conduction_band_eV": null}, {"charges": "0/-1", "above_valence_band_eV": null, "below_conduction_band_eV": null}], "formation_energy_with_fermi_level_at_valence_band_top_eV": {"+1": 0.03, "0": null, "-1": 2.69}, "formation_energy_with_fermi_level_in_mid_gap_eV": null, "growth_for_these_energies": {"favours_the_defect": "most", "chemical_potentials_from_elements_at_0_K_eV": {"H": -0.71}, "in_equilibrium_with": ["H₂ gas at 1000 K and 1 bar"]}, "unpaired_electrons": {"+1": 0, "0": 1, "-1": 2}}, "structure": {"cell": {"a": 5.707, "b": 9.254, "c": 4.75}, "sites": [["Ba", "4c", 0, 0.3449, 0.25], ["Ni", "4a", 0, 0, 0], ["O", "8g", 0.2192, 0.0795, 0.25]], "relaxed_in": "r²SCAN", "starting_structure": "a calculated one from the Materials Project"}, "ground_state": {"method": "r²SCAN", "program": "our DFT code", "energy_above_hull_meV_per_atom": 0, "magnetic_order": "none"}, "notes_on_the_results": {"notes": ["Aligned by the mean electrostatic potential, HSE06's valence-band top lies 1.36 eV below r²SCAN's, and its conduction-band bottom 0.50 eV above r²SCAN's, whose gap is 0.82 eV with the supercell's settings. Unless it is said below, a deep level stays put while those edges move, so its depth changes by that edge's shift.", "At a charge of +1, it has 1 O at 0.99 Å. At a charge of 0, with one unpaired electron and 58% of the atoms' spin on one Ni, it has 2 Ni at 1.60 to 1.70 Å. At a charge of −1, with two unpaired electrons and 73% of the atoms' spin on one Ni, it has 1 Ni at 1.63 Å. At a charge of −3, with six unpaired electrons and 80% of the atoms' spin on four Ni, it has 2 Ni at 1.70 to 1.77 Å.", "Where a closed shell's last filled and first empty orbitals lay close in energy and were at least partly localised, our DFT code relaxed it in r²SCAN both without spin and as a triplet. For the charge of −3, where they lay 0.03 eV apart, the triplet was then relaxed in VASP too, and there it lies 1.65 eV lower than the closed shell once the spread carriers have moved with the band edges (0.65 eV lower before), and so takes its place. The same test on that triplet gave a quintet, which was then relaxed in VASP too, and there it lies 0.57 eV lower than the triplet, and so takes its place. The same test on that quintet gave a septet, which was then relaxed in VASP too, and there it lies 0.18 eV lower than the quintet, and so takes its place. No state with opposed spins and no net moment was sought.", "The following capture's numbers are only for information, and aren't settled, since the energy of one of its two charges isn't. At a charge of −1 the defect can capture a hole from the valence-band top, which frees 1.34 eV. Its luminescence isn't settled, since with the atoms held the charge of 0 didn't stay on the defect, so these numbers are only for information. The atoms then move, by 2.4 amu^½ Å in mass-weighted distance, and give 0.36 eV to phonons, so the emission peaks at 0.99 eV. Of that relaxation, 0.20 eV is the correction for the cell's size, mostly for the ions' polarisation beyond it. The motion and its forces are only those within the cell. By the forces that set off that motion, the phonons' mean energy is 38 meV, and so the Huang–Rhys factor is 9.4. That makes the band 0.27 eV wide at half its height in the cold, and 0.35 eV at 300 K. The two states' parabolas cross 0.68 eV up, which is the classical barrier to capture without light. Any error in HSE06's gap passes into these energies.", "This method gives each carrier all of its band edge's move from r²SCAN to HSE06, or none of it, though a carrier may really take a part. Carriers that several atoms near the defect share are given none, which may leave the calculated state too low at a charge of 0. So the energy at a charge of 0 turns on that, and isn't settled. That leaves the list of stable charges and the levels (+1/0) and (0/−1) unsettled.", "These numbers aren't settled, and are only for information. The charges that came out stable are +1, 0, −1 and −3. With the Fermi level at the valence-band top, the formation energy came out at 1.35 eV at a charge of 0, 4.97 eV at −2 and 6.32 eV at −3. Counted from the valence-band top, the runs put the level (+1/0) at 1.32 eV, the level (0/−1) at 1.34 eV and the level (−1/−3) at 1.81 eV. In mid-gap the formation energy came out at 1.35 eV.", "Each charge's spin was chosen in PBEsol, unless a triplet was run as above, and at a k-point that splits degenerate levels, so a higher one may be the true one. Only its likeliest places were calculated, so a lower one may have been missed. Only the nearest neighbours are listed, so longer bonds may be left out. The host's Ni may turn high-spin beside a defect, which wasn't sought, so lower states may have been missed. In such a compound of Ni, HSE06's gap may be too wide as well as too narrow, and the levels' depths err with it. The edges' error also passes into the formation energies of charged states, and of those with a shallow or localised carrier.", "The remaining notes are on the crystal's structure and ground state.", "At its size, the gap in r²SCAN is typically 20 to 40% too narrow, by our tests, and can be under half the real one."]}, "run_times": {"this_property": ["Our DFT code, r²SCAN single point (8 atoms, 72 k-points): 6 s on 4 vCPUs (AMD EPYC).", "Our DFT code, HSE06 single point with band energies (8 atoms, 126 k-points, bands at 5 k-points): 72 s on 16 vCPUs (AMD EPYC).", "Our DFT code, r²SCAN single point with band energies (8 atoms, 180 k-points, bands at 4 k-points): 7 s on 4 vCPUs (AMD EPYC).", "Our DFT code, r²SCAN DFPT Γ-point phonons, permittivity and Born charges with their ground state (8 atoms, 216 k-points, further k-points of its own for the field's response): 41 s on 16 vCPUs (AMD EPYC).", "Our DFT code, r²SCAN DFPT Γ-point phonons with their ground state (8 atoms, 756 k-points): 35 s on 16 vCPUs (AMD EPYC).", "pydefect, finite-size charge corrections, 27 runs: 2 to 4 s each on 4 vCPUs, summing to 69 s.", "Our DFT code, r²SCAN relaxation of a supercell's atoms, to compare its spins, 6 runs (49 atoms, 1 k-point): from 34 s (2 steps) to 14 min (spin-polarised, 5 steps) on 4 vCPUs (Intel Xeon), summing to 38 min.", "Its runs, timed or not, include those on the perfect crystal, and any on an element, but not those behind its hull of competing phases."]}}